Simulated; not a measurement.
{"formula": "In2GeSe", "space_group": "I-42d", "property": "point defect", "of": {"defect": "Mg on In's site"}, "method": {"name": "r²SCAN+rVV10 supercell at one k-point, searched from several starting structures in PBEsol, corrected for its size, and set against HSE06's band edges", "program": "VASP 6.6.1, with our DFT code for the band edges and the permittivity, and pydefect 0.10.1 for the correction", "known_error": "Twenty-four acceptors' levels were 0.26 eV from measured ones on average, and mostly too deep; formation energies were 0.5 eV off for Schottky and Frenkel pairs, nearly all in halides, and a like calculation of neutral oxygen vacancies was 0.8 eV off."}, "notes": ["Charges from +1 to −1 were calculated, in a supercell of 48 atoms whose images lie 11.5 Å apart. There, at one mean-value k-point, away from Γ, VASP relaxed eight defect structures with PBEsol, and then, with r²SCAN+rVV10, the best at each charge that the defect held. A relaxation stops, often at its first step in the second functional, once it is predicted to gain under 4 meV more in the first or 8 meV in the second, and that gain is counted. One that runs out of steps may have up to 50 meV left. The size correction (after Kumagai and Oba) uses a static permittivity of 15.5 to 17.1 by axis, from our DFT code's perturbation theory with r²SCAN. That functional gives this crystal a direct gap of only 0.24 eV, so the permittivity is a rough one, from a coarse k-mesh that avoids the points of high symmetry."], "caution": "Some of these results are doubtful; see the notes after them.", "structure": {"cell": {"a": 6.122, "c": 12.458}, "sites": [["In", "8d", 0.2283, 0.25, 0.125], ["Ge", "4a", 0, 0, 0], ["Se", "4b", 0, 0, 0.5]], "relaxed_in": "r²SCAN+rVV10", "starting_structure": "a calculated one from the Alexandria database"}, "values": {"host_band_gap_eV": 0.49, "stable_charges": [0, -1], "transition_levels": [{"charges": "0/-1", "above_valence_band_eV": 0.15, "below_conduction_band_eV": 0.33, "kind": "probably a shallow acceptor"}], "formation_energy_with_fermi_level_at_valence_band_top_eV": {"0": 1.8, "-1": 1.95}, "formation_energy_with_fermi_level_in_mid_gap_eV": 1.71, "growth_for_these_energies": {"favours_the_defect": "most", "chemical_potentials_from_elements_at_0_K_eV": {"Mg": -1.64, "In": 0.0}, "in_equilibrium_with": ["the phases into which the crystal would decompose, in its place", "solid InSe from the Materials Project", "solid MgSe from the Materials Project"]}, "unpaired_electrons": {"0": 1, "-1": 0}}, "ground_state": {"method": "r²SCAN+rVV10", "program": "our DFT code", "energy_above_hull_meV_per_atom": 15, "magnetic_order": "none"}, "notes_on_the_results": {"notes": ["Aligned by the mean electrostatic potential, HSE06's valence-band top lies 0.12 eV below r²SCAN+rVV10's, and its conduction-band bottom 0.15 eV above r²SCAN+rVV10's, whose gap is 0.21 eV with the supercell's settings. Unless it is said below, a deep level stays put while those edges move, so its depth changes by that edge's shift.", "At a charge of 0 the hole has a wide orbital made of the band's own states, so that hole's energy is counted from the valence-band top, and moves with it from r²SCAN to HSE06.", "At a charge of −1, it has 2 Ge at 2.58 Å and 2 Se at 2.60 Å, where In had 2 Ge at 2.59 Å and 2 Se at 2.74 Å, and lies 0.4 Å off the site. At a charge of 0, with one unpaired electron and 39% of the atoms' spin on two Ge, it has 2 Se at 2.58 Å and 2 Ge at 2.61 to 2.68 Å, where In had 2 Ge at 2.59 Å and 2 Se at 2.74 Å, and lies 0.4 Å off the site.", "These energies put the crystal 15 meV per atom above its competing phases of other formulas, which is within the functional's error, so it is taken as level with them, which narrows the chemical potentials' range or fixes them.", "The following capture's numbers are only for information, and aren't settled, since a carrier has a wide orbital, which so small a cell confines. At a charge of 0 the defect can capture an electron from the conduction-band bottom, which frees 0.33 eV. The atoms then move, by 2.9 amu^½ Å in mass-weighted distance, and give 0.15 eV to phonons, so the emission peaks at 0.18 eV. Of that relaxation, 0.04 eV is the correction for the cell's size, mostly for the ions' polarisation beyond it. The motion and its forces are only those within the cell. By the forces that set off that motion, the phonons' mean energy is 22 meV, and so the Huang–Rhys factor is 6.8. That makes the band 0.14 eV wide at half its height in the cold, and 0.21 eV at 300 K. The two states' parabolas cross 0.06 eV up, which is the classical barrier to capture without light. Any error in HSE06's gap passes into these energies.", "With the Fermi level at the valence-band top, the formation energy is 1.91 eV at a charge of +1. By these runs that charge is never stable, and in a larger cell the defect may not keep it.", "The level (0/−1) is probably shallow, since nearly all of its depth is the correction for the cell's size. Only the nearest neighbours are listed, so longer bonds may be left out.", "The remaining notes are on the crystal's structure and ground state.", "In r²SCAN+rVV10, a gap as narrow as this crystal's is often half the real one, or less."]}, "run_times": {"this_property": ["Our DFT code, r²SCAN single point, 2 runs (8 atoms): 6 s (36 k-points) and 12 s (200 k-points) on 4 vCPUs (AMD EPYC).", "Our DFT code, r²SCAN single point with band energies, 4 runs (8 atoms): from 7 s (75 k-points, bands at 4 k-points) to 19 s (5×5×5 k-mesh, bands at 70 k-points) on 4 vCPUs, summing to 47 s.", "Our DFT code, HSE06 single point with band energies, 2 runs (8 atoms, 75 k-points): 56 s (bands at 1 k-point) and 68 s (bands at 3 k-points) on 16 vCPUs (AMD EPYC).", "Our DFT code, r²SCAN DFPT permittivity and Born charges with their ground state (8 atoms, 32 k-points): 7.5 min on 4 vCPUs (Intel Xeon 6975P-C).", "Our DFT code, r²SCAN DFPT Γ-point phonons with their ground state (8 atoms, 32 k-points): 12 min on 4 vCPUs (Intel Xeon 6975P-C).", "pydefect, finite-size charge corrections, 10 runs: 2 to 3 s each on 4 vCPUs, summing to 23 s.", "Its runs, timed or not, include those on the perfect crystal, and any on an element, but not those behind its hull of competing phases."]}}